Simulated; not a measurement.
{"material": "amorphous Ga₈₇Mg₁₃ oxide", "family": "amorphous oxide semiconductors", "design": {"base": "Ga", "second": "Mg", "second_percent": 13, "third": null, "third_percent": 0, "fourth": null, "fourth_percent": 0}, "nominal_atomic_percent": {"Ga": 35.73, "Mg": 5.34, "O": 58.93}, "method": "The learned potential PET-MAD-S 1.6 cooled 6 melts of about 101 atoms (starting temperature 2800 to 3200 K) at 61 to 70 K/ps, with its pressure corrected to DFT's, to 45% of their starting temperature, and then to 300 K in a few ps. r²SCAN+rVV10 then relaxed each glass's atoms and volume at 0 K. Springs kept the hot anions from pairing. So fast a quench leaves more disorder than a real glass has, and the composition may really crystallise or unmix. VASP then calculated the cells in r²SCAN+rVV10 at one k-point, without spin. A cell counts as relaxed if no force is over 0.15 eV/Å. A learned potential proposes how the ions follow a strain or a field, and directions in which it slides are pinned. That can leave one cell's modulus a fifth too high. The moduli are Voigt's averages, an upper bound. Neighbours are counted within 1.32 times the cation's usual distance to its three nearest anions, and their means are over the cations. The mean bond length averages each kind of bond's median. The formation energy is from the elements' crystals and molecules, whose runs had their own cutoff and k-meshes, with no correction. The electrons' responses are plain r²SCAN's. The spectrum is of independent electrons on a finer mesh, with the empty bands raised by HSE06's shift. Tauc's line is fitted where α is 30,000 to 200,000 per cm, and no gap is given where it ends well below the cells' lowest transitions. The index is at 633 nm, from ε∞ in a finite field, with that spectrum's dispersion.", "check_against_measurements": {"summary": "Against measurements on dense films and bulk glasses of oxides and oxynitrides, this method's mean error, and its root-mean-square error in a change, were: density 1% low and 5% (45 cases); Young's modulus 18% low and 21% (29 cases); index 1% high and 3% (34 cases); dielectric constant κ 3% low and 37% (76 cases); Tauc gap 13% low and 23% (31 cases, and 1 with no value). Over amorphous materials of all sorts, they were 1% high and 2% for 50 bond lengths, and 1% high and 13% for 53 coordination numbers. No formation energy or thermal conductivity was compared.", "properties": {"density": {"bar": "met", "least_change_taken_as_resolved": "12%"}, "Young's modulus": {"bar": "missed, with an error in a change of 21% (23% among films), against a bar of 11% and 64% for predicting no change", "least_change_taken_as_resolved": "26%"}, "refractive index": {"bar": "missed, with an error in a change of 4.1% among films, against a bar of 3.5% and 19% for predicting no change", "least_change_taken_as_resolved": "7%"}, "dielectric constant κ": {"bar": "missed, with an error in a change of 37% (45% among films), against a bar of 15% and 90% for predicting no change", "least_change_taken_as_resolved": "57%"}, "mean bond length": {"bar": "missed, with an error in a change of 2.7% among films, against a bar of 2% and 22% for predicting no change", "least_change_taken_as_resolved": "4%"}, "mean coordination number": {"bar": "missed, with an error in a change of 13% (15% among films), against a bar of 10% and 69% for predicting no change", "least_change_taken_as_resolved": "17%"}}}, "density_g_per_cm3": {"mean": 4.974, "standard_error": 0.062, "cells": 6}, "youngs_modulus_gpa": {"mean": 106.3, "standard_error": 2.228, "cells": 6}, "refractive_index": {"mean": 1.87, "standard_error": 0.013, "cells": 4}, "static_dielectric_constant": {"mean": 12.268, "standard_error": 1.501, "cells": 4}, "mean_coordination": {"mean": 4.52, "standard_error": 0.036, "cells": 6}, "mean_bond_length_angstrom": {"mean": 1.903, "standard_error": 0.004, "cells": 6}, "formation_energy_ev_per_atom": {"mean": -2.101, "standard_error": 0.005, "cells": 6}, "reuss_lower_bound_on_youngs_modulus_gpa": 91.243, "neighbours": {"Ga": {"O": {"number": 4.454, "median_distance_angstrom": 1.883}}, "Mg": {"O": {"number": 4.969, "median_distance_angstrom": 2.026}}, "O": {"Ga": {"number": 2.702, "median_distance_angstrom": 1.883}, "Mg": {"number": 0.447, "median_distance_angstrom": 2.026}}}, "notes_on_the_results": {"remarks": ["HSE06's highest filled and lowest empty levels at Γ, which may be a defect's, lie 3.72, 3.42, 3.35, 3.64 eV apart in the cells. It puts the six levels on each side of the gap 1.24 eV further apart, on average, than r²SCAN does.", "No Tauc gap is given, since the fitted line ends below the cells' lowest transitions.", "The cells' own indices are 1.848, 1.869, 1.906, 1.854, and those cells' mean density is 5.020 g/cm³."]}, "run_times": ["melt and quench on the learned potential PET-MAD-S 1.6 (with VASP's single points, to correct its pressure), 6 runs (100 to 102 atoms): 1,604 to 2,469 s each on 16 vCPUs (AMD EPYC, Intel Xeon).", "r²SCAN+rVV10 relaxation in VASP, 6 runs (100 to 102 atoms): 449 to 2,394 s each on 16 vCPUs (AMD EPYC, Intel Xeon).", "r²SCAN response to a field in VASP, 4 runs (100 to 102 atoms): 1,132 to 2,991 s each on 16 vCPUs (AMD EPYC, Intel Xeon).", "r²SCAN+rVV10 force constants in VASP, 4 runs (100 to 102 atoms): 754 to 2,404 s each on 16 vCPUs (AMD EPYC, Intel Xeon).", "r²SCAN+rVV10 elastic constants in VASP, 6 runs (100 to 102 atoms): 1,659 to 3,484 s each on 16 vCPUs (AMD EPYC, Intel Xeon).", "HSE06 levels in VASP, 4 runs (100 to 102 atoms): 273 to 695 s each on 16 vCPUs (AMD EPYC, Intel Xeon).", "r²SCAN optical spectrum in VASP, 4 runs (100 to 102 atoms): 1,388 to 3,761 s each on 16 vCPUs (AMD EPYC, Intel Xeon)."]}